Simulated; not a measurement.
{"formula": "Sr2ZnMoO6", "space_group": "C2/m", "property": "spin–orbit splittings at the band edges", "method": {"name": "r²SCAN with spin–orbit coupling", "program": "dft", "known_error": "In our tests on 11 semiconductors with no atom heavier than tellurium, r²SCAN's split-off energies were typically 5% under the measured ones (in Carrier and Wei, arXiv:cond-mat/0403409), while its gaps are usually too narrow, and its spin splittings have had only one test against measurement (Sakano et al., arXiv:1205.3005)."}, "notes": ["The bands, and so the gap, were made self-consistent with spin–orbit coupling, with no atom moved.", "The crystal has an inversion, which with time reversal keeps every level twofold, so no band's spins are split.", "Coordinates of k are in the reciprocal axes of the conventional cell.", "The remaining notes are on the crystal's structure and ground state.", "The gap in r²SCAN is typically 20 to 30% too narrow, by our tests."], "values": {"r²SCAN_gap_without_the_coupling_eV": 2.49, "r²SCAN_gap_with_the_coupling_eV": 2.47, "valence_top_at": "zone-boundary point k = (1, 0, −0.5)", "conduction_bottom_at": "zone-boundary point k = (1, 0, 0)", "valence_spin_splitting_meV": 0, "valence_spin_splitting_coefficient_α_eV_Å": 0, "conduction_spin_splitting_meV": 0, "conduction_spin_splitting_coefficient_α_eV_Å": 0}, "measured": ["Measured on Sr2ZnMoO6 (I4/m): band gap 2.7 eV (powder, diffuse reflectance)."], "structure": {"cell": {"a": 9.682, "b": 5.588, "c": 5.64, "beta": 125.5}, "sites": [["Sr", "4i", 0.2504, 0, 0.747], ["Zn", "2a", 0, 0, 0], ["Mo", "2d", 0, 0.5, 0.5], ["O", "4i", 0.2608, 0, 0.204], ["O", "8j", 0.0299, 0.2591, 0.2917]], "relaxed_in": "r²SCAN", "starting_structure": "a calculated one from the Alexandria database"}, "ground_state": {"method": "r²SCAN", "program": "dft", "energy_above_hull_meV_per_atom": 3, "magnetic_order": "none"}, "notes_on_the_results": {"notes": ["Without the coupling, neither edge is a threefold level that lies clear of the other bands, so no split-off energy is given."]}, "run_times": {"this_property": ["r²SCAN+SOC single point with band energies (10 atoms, 4×4×4 k-mesh, with a search for the band edges over many further k-points): 12 s on 16 vCPUs (Intel Xeon)."]}}